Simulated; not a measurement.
{"formula": "Mg3CdO4", "space_group": "Pmn2_1", "property": "Pockels effect", "method": {"name": "r²SCAN perturbation theory for χ⁽²⁾, the Raman tensors, the Born charges and the vibrations at Γ, in a clamped cell at 0 K and at low optical frequency", "program": "The DFT code, with our own scripts for combining those by Veithen, Gonze and Ghosez's formula", "known_error": "In our tests on ten bulk crystals with gaps over 1.5 eV in r²SCAN, a main entry was typically 16% from the measured one and 0.6 to 1.3 times it, but three or four times off against films of AlN and GaN, and other entries were rougher."}, "notes": ["r is in Voigt's notation, with x, y and z along a, b and c. Symmetry gives the entries that aren't listed, and all change sign in the inverted crystal.", "Each largest value is over all polarisations of the light and directions of the field. The field's sense, which isn't given, is the one that makes r positive, and its parts' signs follow that.", "A field E changes the refractive index n by −n³rE/2.", "The remaining notes are on the crystal's structure and ground state.", "The gap in r²SCAN is typically 20 to 30% too narrow, by our tests."], "caution": "The crystal's structure or ground state is in some doubt; see the notes after the results.", "structure": {"cell": {"a": 6.705, "b": 5.798, "c": 5.269}, "sites": [["Mg", "2a", 0, 0.1748, 0], ["Mg", "4b", 0.2488, 0.6642, 0.0006], ["Cd", "2a", 0, 0.8355, 0.5057], ["O", "2a", 0, 0.1978, 0.6256], ["O", "2a", 0, 0.8402, 0.0797], ["O", "4b", 0.2311, 0.3457, 0.127]], "relaxed_in": "r²SCAN", "starting_structure": "a calculated one from the Alexandria database"}, "values": {"largest_r_pm_per_V": 3.53, "largest_n3r_pm_per_V": 21.7, "largest_n3r_over_the_permittivity_along_the_field_pm_per_V": 2.88, "of_the_largest_r": {"light_polarised": "along c", "field": "along c", "electrons_part_pm_per_V": 1.49, "ions_part_pm_per_V": 2.04, "clamped_permittivity_along_the_field": 7.54, "vibrations_that_give_most": [{"frequency_cm-1": 379, "part_pm_per_V": 0.87, "kinetic_energy": "67% on O and 32% on Mg"}, {"frequency_cm-1": 411, "part_pm_per_V": 0.58, "kinetic_energy": "69% on Mg and 31% on O"}, {"frequency_cm-1": 512, "part_pm_per_V": 0.29, "kinetic_energy": "69% on O and 31% on Mg"}]}, "r_pm_per_V": {"r33": -3.53, "r13": 1.24, "r23": 1.23, "r42": 1.08, "r51": 1.01}, "electrons_parts_pm_per_V": {"r33": -1.49, "r13": 0.46, "r23": 0.48, "r42": 0.46, "r51": 0.45}, "ions_parts_pm_per_V": {"r33": -2.04, "r13": 0.78, "r23": 0.75, "r42": 0.62, "r51": 0.56}, "refractive_indices_for_light_polarised": {"along a": 1.801, "along b": 1.796, "along c": 1.833}}, "ground_state": {"method": "r²SCAN", "program": "dft", "energy_above_hull_meV_per_atom": 106, "magnetic_order": "none"}, "notes_on_the_results": {"notes": ["The electrons' response keeps r²SCAN's own gap, which is about 2.8 eV on its k-mesh, though a mesh can miss the band edges. The cell is clamped, as above its acoustic resonances, so the part that a piezoelectric strain adds is left out.", "The product n³r is largest for about the same light and field as r.", "The ratio of n³r to the clamped permittivity along the field is largest for about the same light and field as r.", "The remaining notes are on the crystal's structure and ground state.", "Another structure of this formula, one built by analogy with a form of Ca₃CdO₄, in space group Cmmm, lies 29 meV per atom below the crystal."]}, "run_times": {"this_property": ["r²SCAN DFPT Raman tensors and χ⁽²⁾ with their ground state (16 atoms, 80 k-points, further k-points of its own for the field's response): 2.9 min on 16 vCPUs (AMD EPYC).", "r²SCAN DFPT Γ-point phonons, permittivity and Born charges with their ground state (16 atoms, 72 k-points, further k-points of its own for the field's response): 63 s on 16 vCPUs (AMD EPYC).", "Together these used 64 vCPU-minutes."]}}